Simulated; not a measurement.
{"formula": "Cu2SiS3", "space_group": "Fdd2", "property": "lattice thermal conductivity", "of": {"temperature_K": 300}, "method": {"name": "the phonons' Boltzmann equation with three-phonon, four-phonon and isotope scattering, and wave-like tunnelling between branches, on forces from r²SCAN", "program": "The DFT code, phono3py 4.13 and FourPhonon 1.3, with our own scripts for the force constants", "known_error": "In our test of r²SCAN near 300 K on 44 crystals that are bonded in three dimensions, it lay typically 13% above single crystals' measured values and 50% above polycrystals', and one in ten was off by a factor of 2."}, "notes": ["The crystal is taken as perfectly ordered, and any mixing of its elements on one kind of site, as in a solid solution, would usually lower the conductivity, and greatly if their masses differ widely.", "The conductivity is a mean over directions, for the perfect lattice as it is at 0 K, whether or not that survives to this temperature.", "The force constants were fitted to the forces in 70 randomly displaced supercells, with Born charges found by perturbation theory with r²SCAN.", "The strongest bonds set the cubic forces' share, which says little of a loosely held atom.", "The carriers' medians are weighted by the heat that each mode carries, and that of the free path needn't be the product of the other two. These medians follow whichever modes still carry the heat, so more scattering can raise them.", "Branches are counted from the lowest at each wavevector.", "The phonons' mesh has 300 wavevectors, and a listed mode's share of the heat is that of all its equivalent wavevectors together. The modes nearest Γ also stand for the longer waves that the mesh misses, so their shares, and those of the lowest frequencies, depend on the mesh.", "Tunnelling between branches is in the conductivity, and is left out of the shares of the heat and of the medians.", "This cell is nearly made up of copies of a smaller one, whose branches it folds together, so tunnelling's share isn't settled. In our test, on structures that a learned potential relaxed and with its forces, practically pure MgO, Si and AlN in cells of 16 to 64 atoms got 11 to 25% less conductivity than in their own cells, and up to 22% of it counted as tunnelling, against under 1%.", "An element's sites are numbered in the order in which the structure lists them.", "Wavevectors q are in the reciprocal axes of the conventional cell.", "The remaining notes are on the crystal's structure and ground state.", "r²SCAN puts Cu's and Ag's filled d levels too high, so such a compound's gap is typically 0.6 to 1.1 eV too narrow, and can close."], "caution": "Some of these results are doubtful; see the notes after them.", "values": {"conductivity_W_per_m_K": 4.1, "conductivity_by_axis_W_per_m_K": null, "isotopically_pure_conductivity_W_per_m_K": 4.1, "conductivity_in_100_nm_grains_W_per_m_K": 1.8, "frequency_below_which_heat_is_carried_in_100_nm_grains_cm-1": {"50%": 47, "90%": 67}, "percent_of_heat_by_the_lowest_three_branches_in_100_nm_grains": 82, "lattice_thermal_diffusivity_mm2_per_s": 2.0, "isochoric_heat_capacity_MJ_per_m3_K": 2.07, "heat_carriers": {"median_free_path_nm": 130, "median_speed_km_per_s": 2.8, "median_lifetime_ps": 44, "percent_of_heat_capacity_that_carries_half_the_heat": 0.25}, "frequency_below_which_heat_is_carried_cm-1": {"50%": 35, "90%": 59}, "percent_of_heat_by_frequency_cm-1": {"0 to 20": 7, "20 to 30": 21, "30 to 40": 31, "40 to 50": 17, "50 to 60": 14, "60 to 70": 6, "over 70": 4}, "percent_of_heat_by_branch": {"1": 38, "2": 35, "3": 19, "4": 5, "5": 1, "6": 0, "7 to 72": 3}, "modes_that_carry_the_most_heat": [{"branch": 3, "at": "q = (0, 1/3, 0)", "equivalent_wavevectors": 2, "frequency_cm-1": 31, "speed_km_per_s": 6.0, "lifetime_ps": 75, "percent_of_heat": 5.2}, {"branch": 1, "at": "q = (0, 1/3, 1/5)", "equivalent_wavevectors": 4, "frequency_cm-1": 23, "speed_km_per_s": 2.8, "lifetime_ps": 120, "percent_of_heat": 4.5}, {"branch": 2, "at": "q = (0, 1/3, 1/5)", "equivalent_wavevectors": 4, "frequency_cm-1": 26, "speed_km_per_s": 3.0, "lifetime_ps": 99, "percent_of_heat": 4.4}, {"branch": 2, "at": "q = (0, 0, 1/5)", "equivalent_wavevectors": 2, "frequency_cm-1": 23, "speed_km_per_s": 3.4, "lifetime_ps": 130, "percent_of_heat": 4.2}, {"branch": 3, "at": "q = (0, 0, 1/5)", "equivalent_wavevectors": 2, "frequency_cm-1": 36, "speed_km_per_s": 5.2, "lifetime_ps": 51, "percent_of_heat": 4.0}, {"branch": 1, "at": "q = (1/5, 1/3, 0)", "equivalent_wavevectors": 4, "frequency_cm-1": 33, "speed_km_per_s": 3.5, "lifetime_ps": 48, "percent_of_heat": 3.9}, {"branch": 1, "at": "q = (0, 0, 1/5)", "equivalent_wavevectors": 2, "frequency_cm-1": 23, "speed_km_per_s": 3.3, "lifetime_ps": 120, "percent_of_heat": 3.7}, {"branch": 1, "at": "q = (0, 1/3, 0)", "equivalent_wavevectors": 2, "frequency_cm-1": 13, "speed_km_per_s": 2.5, "lifetime_ps": 310, "percent_of_heat": 3.6}], "heat_capacity_weighted_anharmonic_linewidth_percent_of_frequency": 3.9, "cubic_forces_at_classical_thermal_displacements_percent_of_harmonic": 20, "four_phonon_percent_of_heat_carrying_phonons_scattering": 13, "tunnelling_percent_of_conductivity": null}, "measured": ["Measured on Cu2SiS3 (high-temperature modification): thermal conductivity 2.3 W/(m K) (sample with excess chalcogen).", "Measured on Cu2SiS3 (high-temperature form, Cmc21): thermal conductivity 2.3 W/(m K) (300 K)."], "structure": {"cell": {"a": 7.361, "b": 22.199, "c": 10.246}, "sites": [["Cu", "8a", 0, 0, 0], ["Cu", "8a", 0, 0, 0.4956], ["Cu", "16b", 0.0045, 0.1707, 0.4965], ["Si", "16b", 0.0182, 0.3338, 0.4975], ["S", "16b", 0.0034, 0.2429, 0.8784], ["S", "16b", 0.0082, 0.0852, 0.3734], ["S", "16b", 0.0122, 0.4145, 0.368]], "relaxed_in": "r²SCAN", "starting_structure": "a calculated one from the Alexandria database"}, "ground_state": {"method": "r²SCAN", "program": "dft", "energy_above_hull_meV_per_atom": 10, "magnetic_order": "none"}, "notes_on_the_results": {"notes": ["The values by direction aren't settled, since the mesh of phonons is too coarse for them.", "The conductivity would be 15% higher without four-phonon scattering, and 2% higher in the relaxation-time approximation.", "Our own correction for the longest sound waves, which phono3py's mesh samples poorly, gives 19% of the conductivity.", "The grains' walls are taken to scatter every phonon. The conductivity in grains includes 0.23 W/(m K) of tunnelling, which was calculated again with the walls' scattering added to the modes' widths.", "Tunnelling isn't calculated again for the mean values without four-phonon scattering and with one isotope of each element, but is held at 0.23 W/(m K).", "By the fitted force constants, the lowest optical mode at Γ is 58 cm⁻¹, moving the atoms mostly along a, with 73% of its kinetic energy on Cu (43% on Cu2 and 25% on Cu1) and 25% on S (20% on S1); and the lowest mode of the waves that double the cell, at the zone-boundary point q = (0, 1, 0), is 36 cm⁻¹, moving the atoms mostly along a, with 56% of its kinetic energy on Cu (26% on Cu3 and 17% on Cu2) and 35% on S (13% on S1 and 12% on S2). Under 40 cm⁻¹ the fit can be off by tens of cm⁻¹, and can hide a weak instability. A mode can be low because its atoms are heavy, so these shares needn't show which atom is held most loosely.", "A separate calculation of its harmonic spectrum, by frozen waves, found no imaginary mode at its own wavevectors."]}, "run_times": {"this_property": ["Drawing of randomly displaced supercells: 3 s on 4 vCPUs (Intel Xeon).", "r²SCAN single point, 74 runs: from 6 s (72 atoms, 6 k-points) to 1.9 min (120 atoms, 6 k-points) on 16 vCPUs, summing to 39 min.", "r²SCAN DFPT permittivity and Born charges with their ground state (24 atoms, 48 k-points, further k-points of its own for the field's response): 2.8 min on 16 vCPUs (Intel Xeon).", "phono3py and FourPhonon, phonon Boltzmann transport with three-phonon scattering and randomly sampled four-phonon processes, after a fit of force constants to given forces (24 atoms, 300 three-phonon q-points): 5.2 min on 16 vCPUs (AMD EPYC).", "Together these used 13 vCPU-hours."]}}